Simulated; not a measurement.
{"material": "amorphous ZrO₂", "nominal_atomic_percent": {"O": 66.67, "Zr": 33.33}, "how_its_cells_were_made": "The learned potential PET-MAD-S 1.6 cooled 6 melts of about 99 atoms (starting temperature 3600 to 4200 K) at 80 to 92 K/ps, with its pressure corrected to DFT's, to 45% of their starting temperature, and then to 300 K in a few ps. VASP, in r²SCAN+rVV10 without spin, then relaxed each glass's atoms and volume at 0 K. Springs kept the hot anions from pairing. So fast a quench leaves more disorder than a real glass has, and the composition may really crystallise or unmix.", "cell": "Number 4 of 6. One cell's values scatter about the glass's.", "atoms_in_the_cell": {"O": 66, "Zr": 33}, "structure": {"method": "A learned potential's quench, last relaxed in r²SCAN+rVV10 by our DFT code.", "cubic_cell_side_angstrom": 10.575, "positions_angstrom": {"O": [[2.17, 5.14, 7.22], [2.95, 5.03, 4.57], [7.84, 2.11, 6.96], [10.27, 8.78, 1.31], [10.51, 10.17, 6.15], [0.67, 8.77, 9.03], [10.1, 6.42, 0.33], [7.8, 2.02, 4.35], [2.32, 2.43, 7.28], [3.16, 7.61, 7.3], [7.52, 4.07, 2.24], [5.38, 9.72, 4.08], [3.03, 2.21, 9.88], [10.16, 1.12, 8.05], [10.51, 7.64, 3.65], [0.25, 7.28, 6.49], [2.43, 7.73, 1.93], [8.07, 9.92, 4.95], [0.7, 3.04, 9.53], [4.71, 9.82, 1.53], [7.96, 4.64, 7.91], [7.09, 0.45, 1.75], [0.49, 3.0, 2.35], [5.13, 7.2, 1.12], [0.18, 0.27, 10.5], [8.74, 7.9, 8.65], [2.22, 10.34, 2.01], [2.66, 7.68, 4.53], [8.14, 9.68, 10.5], [0.28, 5.16, 4.89], [7.55, 6.86, 0.79], [2.56, 2.47, 4.66], [7.81, 10.19, 7.74], [10.28, 0.11, 3.31], [1.68, 5.42, 9.96], [8.01, 1.79, 9.61], [8.91, 2.06, 1.74], [7.82, 8.85, 2.48], [10.3, 3.68, 6.91], [5.56, 2.89, 7.69], [5.11, 7.08, 3.84], [8.21, 7.46, 5.99], [5.12, 2.0, 4.99], [2.93, 2.22, 2.13], [4.07, 5.05, 9.52], [10.52, 2.27, 4.79], [5.4, 2.15, 2.26], [5.72, 4.39, 4.05], [2.81, 7.75, 9.86], [2.87, 10.32, 10.01], [7.66, 6.59, 3.48], [5.35, 5.16, 6.52], [2.42, 10.47, 7.49], [8.28, 4.42, 5.14], [5.59, 1.44, 10.23], [5.67, 9.13, 9.29], [1.95, 5.26, 1.9], [9.93, 5.25, 2.5], [6.58, 4.33, 10.38], [6.54, 6.63, 8.8], [4.42, 4.77, 1.84], [4.92, 0.12, 7.29], [10.17, 5.74, 8.37], [2.78, 10.54, 4.53], [9.11, 4.1, 10.37], [5.62, 7.97, 6.24]], "Zr": [[6.34, 0.85, 3.59], [9.13, 10.55, 1.66], [6.22, 5.67, 2.32], [5.82, 4.75, 8.61], [9.33, 3.04, 8.59], [1.49, 1.06, 8.98], [2.53, 3.92, 8.85], [6.96, 8.28, 7.75], [4.05, 3.46, 3.4], [1.3, 6.92, 8.29], [7.15, 2.59, 0.81], [6.43, 1.14, 8.37], [6.55, 3.54, 5.74], [9.89, 8.61, 5.28], [1.42, 3.75, 5.79], [3.73, 9.19, 8.45], [3.39, 6.19, 0.67], [4.1, 6.58, 5.69], [3.94, 1.09, 0.81], [3.51, 9.09, 3.24], [0.33, 4.48, 0.76], [1.5, 9.03, 0.51], [6.8, 8.15, 4.45], [9.42, 5.57, 6.43], [8.47, 6.01, 9.66], [1.35, 1.35, 3.27], [9.45, 9.84, 9.01], [9.19, 7.17, 2.04], [9.22, 3.47, 3.33], [3.46, 1.03, 6.1], [6.4, 8.89, 0.78], [9.15, 1.03, 5.79], [1.49, 6.29, 3.57]]}}, "density": {"method": "The volume that VASP's r²SCAN+rVV10 gave after the learned potential's quench.", "known_error": "It was 4% from the measured density (root mean square) in 45 oxide glasses and dense films.", "g_per_cm3": 5.71}, "thermal_conductivity": {"method": "Calculated by the harmonic theory of Allen and Feldman, in r²SCAN+rVV10 without spin, by our plane-wave PAW DFT code. That relaxed the cell's atoms again at its volume, to 0.003 eV/Å, and found its force constants by perturbation theory, at 500 eV and Γ. They were interpolated to 4×4×4 wavevectors, with the long-ranged forces of the Born charges. A mode's diffusivity sums its couplings to the others by the heat flux, and we gave that sum's delta function a Gaussian's standard deviation of 1.2 meV, which is four spacings of the lower half of the modes. The modes have Bose–Einstein statistics, and the structure is frozen at every temperature. Anharmonicity, the long free paths of sound waves, any electrons' heat and a film's interfaces are left out.", "known_error": "It usually reads low, and it failed its check on films. For about 55 bulk oxide glasses at room temperature, it gave a median 0.8 of the measured value, and 0.65 to 1.1 for eight in ten. About a quarter of those were measured as diffusivities, which we multiplied by our own heat capacities. For 19 oxide and nitride films the median was 0.8 too, but that range was 0.5 to 1.6, and it predicted the changes between one laboratory's films no better than assuming none. In–Zn and In–Ga–Zn oxides read 0.45 to 0.75, and no oxide of Hf or Zr could be checked. Other temperatures are nearly unchecked, and the cold values can be much lower still, as Si₃N₄'s was at 100 K.", "cautions": ["Some of these results are doubtful; see the notes after them."], "at_300_k_w_per_m_k": 1.18, "along_x_y_and_z_at_300_k_w_per_m_k": [1.13, 1.24, 1.17], "by_temperature_w_per_m_k": {"100 K": 0.557, "150 K": 0.804, "200 K": 0.978, "250 K": 1.1, "300 K": 1.18, "400 K": 1.28, "500 K": 1.33, "600 K": 1.36}, "notes_on_the_results": {"cautions": ["In this cell, the Bragg reflections are near or over our limit for a glass, so there may be some crystalline order."]}}, "dielectric_response": {"method": "Perturbation theory in r²SCAN+rVV10 by our DFT code, on a shifted 2×2×2 mesh, with the ions' part from the harmonic modes at Γ. One soft mode can dominate that part in a cell.", "known_error": "These weren't themselves checked against measurements. In 356 oxide cells both constants were a median 2% above those of a method in VASP, whose static constant erred by about 25% against measured oxides. That one was 1.6 to 1.8 times too high for five of nine films with much La or Zr, and only 0.4 to 0.6 of the four highest measured constants, those of Nb₂O₅, SrTa₂O₆, LaLuO₃ and a bismuth borate.", "electronic_dielectric_constant": 4.92, "static_dielectric_constant": 26.2, "mean_born_charges_e": {"O": -2.62, "Zr": 5.24}}, "run_times": ["r²SCAN+rVV10 relaxation, perturbation theory with a field and Allen–Feldman sums in our DFT code (99 atoms): 495 s on 16 vCPUs (AMD EPYC)."]}